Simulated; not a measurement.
{"formula": "Ca2Ta2O7", "space_group": "Cmc2_1", "property": "second-order optical susceptibility", "method": {"name": "r²SCAN perturbation theory to third order, for the electrons at low frequency with the ions held", "program": "The DFT code, with our own scripts for the figures over directions", "known_error": "In our tests on 17 crystals with gaps over 1.5 eV in r²SCAN, a main entry was typically 15% from the one measured with infrared light and at worst 3 times it, in NaNO₂, and small entries were far rougher."}, "notes": ["The response has local fields but no excitons, and keeps r²SCAN's own gap, which is about 3.6 eV on its k-mesh, though a mesh can miss the band edges.", "d is half of χ⁽²⁾, in Voigt's notation with x, y and z along a, b and c. Symmetry, and Kleinman's at low frequency, gives the entries that aren't listed, and all change sign in the inverted crystal.", "A powder's d is Kurtz and Perry's root mean square over orientations, which ignores phase matching. The largest d is a size, without its sign.", "Miller's ratio is the powder's d over the cube of the mean linear susceptibility.", "The values leave out spin–orbit coupling.", "The remaining notes are on the crystal's structure and ground state.", "In a wide-gap oxide of Ti, V, Nb, Ta, Mo or W, the gap in r²SCAN is typically 0 to 15% below the measured edge of absorption, by our tests."], "values": {"powder_d_pm_per_V": 1.14, "largest_d_with_pump_and_harmonic_polarised_alike_pm_per_V": 1.73, "light_polarised_for_that_d": "at θ = 37° from z and φ = 90° from x", "d_pm_per_V": {"d33": 1.56, "d32": 1.08, "d31": 0.34}, "refractive_indices_for_light_polarised": {"along a": 2.07, "along b": 2.005, "along c": 2.051}, "miller_ratio_pm_per_V": 0.036}, "structure": {"cell": {"a": 3.902, "b": 26.639, "c": 5.546}, "sites": [["Ca", "4a", 0, 0.0557, 0], ["Ca", "4a", 0, 0.2164, 0.4353], ["Ta", "4a", 0, 0.34, 0.4627], ["Ta", "4a", 0, 0.4458, 0.9771], ["O", "4a", 0, 0.0443, 0.4724], ["O", "4a", 0, 0.148, 0.9757], ["O", "4a", 0, 0.2864, 0.6836], ["O", "4a", 0, 0.2981, 0.194], ["O", "4a", 0, 0.3906, 0.766], ["O", "4a", 0, 0.4104, 0.2812], ["O", "4a", 0, 0.488, 0.6679]], "relaxed_in": "r²SCAN", "starting_structure": "a guess, made by putting other elements into another crystal's structure, and relaxing or resizing it with learned potentials"}, "ground_state": {"method": "r²SCAN", "program": "dft", "energy_above_hull_meV_per_atom": 20, "magnetic_order": "none"}, "notes_on_the_results": {"notes": ["The remaining notes are on the crystal's structure and ground state.", "The crystal lies 20 meV per atom above another structure of this formula, one built by analogy with a form of Ca₂Nb₂O₇, in space group P2_1."]}, "run_times": {"this_property": ["r²SCAN DFPT Raman tensors and χ⁽²⁾ with their ground state (22 atoms, 15 k-points, 300-point k-mesh for the density and further k-points of its own for the field's response): 3.9 min on 16 vCPUs (Intel Xeon)."]}}